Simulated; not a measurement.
{"formula": "K3PmY2Te6", "space_group": "C2/m", "property": "effective masses", "method": {"name": "r²SCAN+rVV10 without spin–orbit coupling or phonons, as the bare bands' conductivity masses, averaged over each edge's carriers at 300 K", "program": "Our DFT code and BoltzTraP2 26.3.1", "known_error": "We have no test with 4f electrons in the core, and in our tests against HSE06 with spin–orbit coupling, r²SCAN's mean masses were 8% off for the electrons of 12 semiconductors and 13% off for the holes of nine, which were mostly too light."}, "notes": ["A carrier's mass is the harmonic mean over directions.", "The distance to the next band is the least at one k-point, among the states within 0.1 eV of the edge.", "Spin–orbit coupling on its heavy atoms can change the masses markedly.", "Real 4f levels, which are left out, can lie within the gap, and then take the place of a band edge.", "Coordinates of k are in the reciprocal axes of the conventional cell.", "The remaining notes are on the crystal's structure and ground state.", "Pm is calculated as trivalent, with its 4f electrons held in the core, so their moment and levels are left out. Its PAW file is pslibrary's, regenerated with an added f projector that was set by agreement with VASP.", "The gap in r²SCAN+rVV10 is typically 20 to 30% too narrow, by our tests.", "With spin–orbit coupling a gap in r²SCAN+rVV10 is usually too narrow, so it needn't be nearer the real one than the gap without.", "The ground state's values with spin–orbit coupling are our DFT code's without it, plus the changes that VASP finds in r²SCAN, since our DFT code can't add it with our PAW files that hold 4f electrons in the core."], "caution": "Some of these results are doubtful; see the notes after them.", "values": {"electron_mass_mₑ": 0.5, "electron_masses_by_direction_mₑ": {"along b": 0.43, "along a": 0.43, "normal to the ab plane": 0.74}, "electron_density_of_states_mass_mₑ": 1.4, "effective_density_of_conduction_states_at_300_K_per_cm3": 4e+19, "conduction_bottom_at": "zone-boundary point k = (0, 1, 0)", "distance_to_the_next_conduction_band_eV": 0.23, "hole_mass_mₑ": 0.54, "hole_masses_by_direction_mₑ": {"along b": 0.39, "along a": 0.39, "normal to the ab plane": 2.2}, "hole_density_of_states_mass_mₑ": 1.0, "effective_density_of_valence_states_at_300_K_per_cm3": 2.6e+19, "valence_top_at": "Γ", "distance_to_the_next_valence_band_eV": 0.0}, "structure": {"cell": {"a": 7.785, "b": 13.485, "c": 8.51, "beta": 107.76}, "sites": [["K", "2a", 0, 0, 0], ["K", "4g", 0, 0.3352, 0], ["Pm", "2d", 0, 0.5, 0.5], ["Y", "4h", 0, 0.1669, 0.5], ["Te", "4i", 0.2321, 0, 0.7131], ["Te", "8j", 0.2407, 0.3306, 0.7138]], "relaxed_in": "r²SCAN+rVV10", "starting_structure": "a calculated one from the Alexandria database"}, "ground_state": {"method": "r²SCAN+rVV10", "program": "our DFT code", "energy_above_hull_meV_per_atom": 1, "magnetic_order_without_4f_moments": "none"}, "notes_on_the_results": {"notes": ["Two bands meet at the valence top, to within 5 meV.", "HSE06 puts the conduction bottom at zone-boundary point k = (0.5, 0.5, −0.5), so the electrons' masses may differ from these.", "The remaining notes are on the crystal's structure and ground state.", "The ground state's band edges weren't searched for again with spin–orbit coupling, so its gap with that may be too wide."]}, "run_times": {"this_property": ["Our DFT code, r²SCAN+rVV10 single point with band energies, 6 runs (12 atoms, 3×3×3 k-mesh): from 11 s (bands at 46 k-points) to 70 s (bands at 320 k-points) on 16 vCPUs, summing to 3.4 min.", "BoltzTraP2, band interpolation and Boltzmann transport (12 atoms, 6 bands, 729 irreducible k-points): 26 s on 4 vCPUs (Intel Xeon).", "Together these used 57 vCPU-minutes."]}}